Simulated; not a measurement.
{"formula": "Sr5Ca4", "space_group": "I4/mmm", "property": "Bader charges", "method": {"name": "r²SCAN, with Bader's analysis of the density", "program": "our DFT code", "known_error": "In our tests on over 100 crystals, our DFT code's and VASP's mean charges of an element differed by 0.01 e in the median, and by about 0.3 e at most, in perchlorates, where our DFT code's match a calculation with all the electrons."}, "notes": ["A Bader charge is not an oxidation state: in a salt it's usually smaller, and in an alloy it also counts how the atoms share the space.", "Our own script averages the atoms' charges, and gives any maximum of the density on a bond between two like atoms of a non-metal or metalloid to those atoms.", "Electrons between the atoms, as in an electride, count as an atom's unless the density has a maximum there."], "caution": "The crystal's structure or ground state is in some doubt; see the notes after the results.", "values": {"mean_charges_e": {"Sr": 0.57, "Ca": -0.72}, "mean_basin_volumes_Å3": {"Sr": 40.5, "Ca": 62.6}}, "structure": {"cell": {"a": 12.451, "c": 5.841}, "sites": [["Sr", "2a", 0, 0, 0], ["Sr", "8i", 0.3278, 0, 0], ["Ca", "8h", 0.3331, 0.3331, 0]], "relaxed_in": "r²SCAN", "starting_structure": "a calculated one from the Alexandria database"}, "ground_state": {"method": "r²SCAN", "program": "our DFT code", "energy_above_hull_meV_per_atom": 29, "magnetic_order": "ferromagnetic", "kind_of_order_is_decided_in_this_method": false}, "notes_on_the_results": {"notes": ["The remaining notes are on the crystal's structure and ground state.", "The magnetic order is undecided, since the lowest states are too close to rank with confidence. DFT often gives a metal weak moments that the real one lacks, so this one's may not be real."]}, "run_times": {"this_property": ["Our DFT code, r²SCAN single point with Bader charges (9 atoms, 192 k-points, spin-polarised): 52 s on 16 vCPUs (AMD EPYC)."]}}